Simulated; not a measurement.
{"formula": "Rb2CeCu3Te5", "space_group": "C2/m", "property": "electric field gradients and quadrupole couplings", "method": {"name": "r²SCAN+rVV10", "program": "dft", "known_error": "In our tests on 74 crystals, none a known magnet or with a U, 83 quadrupole couplings lay typically 10% from the measured ones, but small ones can be far off, and in four salts with nearly degenerate d orbitals Fe's Mössbauer splittings were mostly 1.6 to 3 times too large."}, "notes": ["The gradients are for atoms at rest. Vzz is the tensor's principal value of largest size. A coupling is the size of eQVzz/h, for the isotope's tabulated quadrupole moment Q (Stone, IAEA, INDC(NDS)-0833, 2021). A site's number counts its element's sites in the structure's order.", "Spin–orbit coupling is left out, which can move the gradients at and beside Ce and Te. In our tests it moved some heavy elements' by next to nothing, and Bi's in Bi₂Se₃ by over half.", "The gradients are those of the magnetic state, whose order, uneven filling of the orbitals or slight distortion can give a site a gradient or an asymmetry that the structure's symmetry forbids. Where it makes a site's atoms differ, the largest is given. An NQR line leaves out the hyperfine field of that order, which would split it.", "The remaining notes are on the crystal's structure and ground state.", "r²SCAN leaves the 4f electron of trivalent Ce at the Fermi level, which can make an insulator a metal. A partly filled 4f shell has several states in r²SCAN, and a calculation can end in one that is up to 0.1 eV per atom above the lowest.", "r²SCAN+rVV10 can give a metal moments that are too large, or that the real one lacks, and can choose the wrong order."], "caution": "Some of these results are doubtful; see the notes after them.", "structure": {"cell": {"a": 18.495, "b": 6.159, "c": 12.461, "beta": 112.21}, "sites": [["Rb", "4i", 0.0061, 0, 0.6853], ["Rb", "4i", 0.3274, 0, 0.6762], ["Ce", "4i", 0.2999, 0, 0.1862], ["Cu", "4g", 0, 0.228, 0], ["Cu", "8j", 0.1448, 0.2798, 0.013], ["Te", "4i", 0.118, 0, 0.1481], ["Te", "4i", 0.2186, 0, 0.8975], ["Te", "4i", 0.4625, 0, 0.1431], ["Te", "8j", 0.1378, 0.2624, 0.5707]], "relaxed_in": "r²SCAN+rVV10", "starting_structure": "a calculated one from the Materials Project"}, "values": {"sites": {"Rb1": {"Vzz_1e21_V_per_m2": -1.23, "asymmetry": 0.5, "isotope": "87Rb", "quadrupole_coupling_size_MHz": 3.98, "highest_NQR_line_MHz": 2.07}, "Rb2": {"Vzz_1e21_V_per_m2": -0.81, "asymmetry": 0.56, "isotope": "87Rb", "quadrupole_coupling_size_MHz": 2.62, "highest_NQR_line_MHz": 1.38}, "Ce": {"Vzz_1e21_V_per_m2": null}, "Cu1": {"Vzz_1e21_V_per_m2": -1.23, "asymmetry": 0.05, "Vzz_axis": "at 15° to its shortest bond (to Cu)", "isotope": "63Cu", "quadrupole_coupling_size_MHz": 6.52, "highest_NQR_line_MHz": 3.26}, "Cu2": {"Vzz_1e21_V_per_m2": 2.73, "asymmetry": 0.61, "Vzz_axis": "at 83° to its shortest bond (to Te)", "isotope": "63Cu", "quadrupole_coupling_size_MHz": 14.5, "highest_NQR_line_MHz": 7.71}, "Te1": {"Vzz_1e21_V_per_m2": -10.5, "asymmetry": 0.55}, "Te2": {"Vzz_1e21_V_per_m2": 19.7, "asymmetry": 0.46}, "Te3": {"Vzz_1e21_V_per_m2": -10.8, "asymmetry": 0.59}, "Te4": {"Vzz_1e21_V_per_m2": 69.9, "asymmetry": 0.06}}}, "ground_state": {"method": "r²SCAN+rVV10", "program": "dft", "energy_above_hull_meV_per_atom": 31, "magnetic_order": "ferromagnetic", "kind_of_order_is_decided_in_this_method": false}, "notes_on_the_results": {"notes": ["In 10²¹ V/m², Vzz comes out as +4.21 (asymmetry 0.93) at Ce. That isn't given as a value, since the f shell may be partly filled, and this calculation can't be relied on for which of its orbitals are filled.", "By Löwdin's projections, Cu1's d orbitals hold 9.86 electrons, and dxy + dx²−y² − (dxz + dyz)/2 − dz² is −0.01, with z along the axis of Vzz; Cu2's d orbitals hold 9.83 electrons, and dxy + dx²−y² − (dxz + dyz)/2 − dz² is −0.05, with z along the axis of Vzz. These counts move charge from anions to cations, so they compare only between sites with like neighbours, and to about 0.03 electron. A positive imbalance makes Vzz more positive, but uneven p orbitals, which aren't counted, often outweigh it.", "At Rb1, Rb2, Te1, Te2, Te3 and Te4, a coarser mesh of k-points may change the gradient by up to a quarter, or by 0.04 × 10²¹ V/m² where it is small.", "Where the asymmetry is near 1, Vzz's sign and axis say little.", "The remaining notes are on the crystal's structure and ground state.", "The magnetic order is undecided, since the lowest states are too close to rank with confidence."]}, "run_times": {"this_property": ["r²SCAN+rVV10 single point with electric field gradients, 2 runs (22 atoms, spin-polarised): 4.2 min (144 k-points) and 6.1 min (375 k-points) on 16 vCPUs (AMD EPYC).", "r²SCAN+rVV10 single point (22 atoms, 160 k-points, spin-polarised): 2.7 min on 16 vCPUs (AMD EPYC).", "Together these used 3.5 vCPU-hours."]}}